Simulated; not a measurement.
{"material": "amorphous SiO₂", "defect": "interstitial Au", "method": "These results are calculated by density functional theory, in the hybrid HSE06 unless a key names another functional. The film is modelled by 6 periodic cells, with no surface, which were chosen from 12 for a low energy, a wide gap and few dangling bonds. First the learned potential PET-MAD-S 1.6 quenched them from the melt at about 80 K/ps, with springs to keep hot anions from pairing. r²SCAN then aged each by keeping whichever of over 100 local disturbances lowered it, and r²SCAN+rVV10 relaxed it to zero stress. Plain r²SCAN then relaxed its atoms once more. Each site is a random hollow of a cell. The film only relaxes about the defect, and isn't melted or annealed with it, so an impurity that was there during growth may be bonded otherwise. The search can move the defect by a bond or more, and to another place at each charge. Our plane-wave PAW DFT code relaxed each charge at fixed volume and spin, first in r²SCAN (500 eV) from distorted starts and from the neighbouring charges' structures, and then in HSE06 (450 eV) from the best of those, at the k-point (¼, ¼, ¼), with Γ too for the band edges. Spin–orbit coupling and zero-point motion are left out. Charged cells have Kumagai and Oba's correction, and vertical levels that of Gake et al., both in our own code, with the film's dielectric constants from perturbation theory in r²SCAN, at Γ in one to three of its cells.", "known_error": "In our tests, mostly on vacancies, H and main-group guests in oxides and nitrides, a site's thermodynamic level in HSE06 moved by 0.05 eV in VASP at the same structures (root mean square), by 0.2 in a cell four times as large, and by 0.2 with 60% more starts, which moved a mean of six sites by 0.1. Most hardly moved, and a few by 1 eV or more. Those starts moved HSE06's vertical levels by 0.4 eV, and formation energies in both HSE06 and r²SCAN by 0.2, apart from two sites in Si₃N₄. Where we compared them, HSE06's gaps of such cells lay from about 1.5 eV under measured ones (SiO₂ and AlN) to about 1 over (Nb₂O₅), so whether a level near an edge is in a real film's gap isn't settled.", "check_against_measurements": "In HSE06, eleven vertical levels in amorphous oxides were 0.9 eV from measured absorption, photoemission and detrapping energies (root mean square), which misses our bar of 0.6, though an absorption also has the attraction that these leave out. The error in a change was 1.2 eV, against 2.1 for predicting none. HSE06's thermodynamic levels in two silicate glasses failed against redox potentials in melts: under 80% of pairs were in order, and changes were worse than predicting none. A melt compensates each charge and these cells don't, and the errors follow the defect's charge, by about 1 eV for each unit.", "warnings": ["Some of these results are doubtful; see the notes after them."], "definitions": "A level is the Fermi level at which two relaxed charges are equal in energy, whatever barrier lies between them. A vertical level keeps the atoms of its first charge, and has no attraction between electron and hole. Each method's edges are its own highest filled and lowest empty levels of the same cell with nothing added. They can be tail states, and they and the film's own traps can lie on the miscoordinated atoms that a fast quench leaves. U is the level at which a charge gains an electron less that at which it loses one. It is given only at sites where every carrier is on or beside the defect, and the spin on the Au changes in both steps with no bond between anions made or broken, so its mean needn't be the difference of the mean levels. A carrier counts as spread if under about half of it lies in a sphere of 15 atoms' volume. So small a cell can't hold a shallow, hydrogen-like state. A state with no unpaired electron is spin-restricted. Each method has its own state of each charge, which is the lowest that it found, except that one with a spread carrier has to be 0.7 eV lower to count, and one with a carrier trapped elsewhere 0.5 eV. Charges that weren't tried can be lower, as the film itself can trap further carriers. A bond is any contact within 0.45 Å of the covalent radii's sum that no third atom bridges at over 80°. Formation energies have the Fermi level at the method's own valence edge, and exchange atoms with fcc Au. They leave out what the glass itself gained, where undoing the defect shows a gain. If the Au held all the change, its formal valence would be the charge. An atom's spin or share is that in its Voronoi cell.", "charges_tried": ["+2", "+1", "0", "−1"], "charges_left_out_as_too_large_for_the_cell": ["+3"], "site": "1 of 6", "place_angstrom": [3.95, 1.24, 9.47], "the_host_cells_atoms_by_number_of_bonds_in_r2scan": {"O": {"2": 72}, "Si": {"4": 36}}, "structure_before_relaxing_made_from_the_r2scan_host": {"lattice_angstrom": [[11.376, -0.183, 0.083], [-0.183, 11.779, 0.377], [0.083, 0.377, 11.96]], "positions_angstrom": {"O1": [1.97, 9.82, 11.91], "O2": [2.3, 9.64, 4.19], "O3": [10.48, 2.21, 10.49], "O4": [1.3, 4.61, 3.98], "O5": [5.87, 3.27, 6.01], "O6": [4.55, 8.43, 3.78], "O7": [4.61, 11.02, 4.01], "O8": [11.03, 9.3, 10.87], "O9": [1.16, 7.24, 3.78], "O10": [1.61, 10.75, 9.49], "O11": [3.93, 6.27, 11.7], "O12": [4.97, 10.13, 6.44], "O13": [10.45, 5.49, 7.13], "O14": [9.49, 6.19, 12.12], "O15": [6.29, 6.56, 4.25], "O16": [8.74, 8.62, 4.32], "O17": [3.85, 6.69, 9.14], "O18": [0.23, 9.35, 2.57], "O19": [5.28, 1.68, 1.22], "O20": [6.49, 10.69, 10.13], "O21": [9.2, 9.83, 6.56], "O22": [8.81, 4.47, 2.39], "O23": [4.32, 10.02, 8.95], "O24": [0.41, 2.1, 4.07], "O25": [6.4, 5.69, 6.76], "O26": [2.71, 11.08, 7.15], "O27": [5.01, 6.68, 1.91], "O28": [6.47, 3.86, 8.61], "O29": [10.86, 10.85, 0.69], "O30": [0.01, 9.15, 5.22], "O31": [6.12, 5.9, 10.27], "O32": [1.33, 6.48, 8.06], "O33": [1.57, 1.25, 7.79], "O34": [4.58, 4.18, 1.63], "O35": [8.68, 10.7, 11.4], "O36": [2.53, 0.57, 12.23], "O37": [7.26, 2.81, 3.79], "O38": [0.4, 1.68, 1.44], "O39": [8.39, 0.94, 9.36], "O40": [8.34, 3.88, 6.79], "O41": [9.13, 7.06, 2.36], "O42": [0.98, 3.34, 6.29], "O43": [11.14, 4.56, 11.08], "O44": [3.51, 9.99, 1.9], "O45": [5.22, 8.38, 10.73], "O46": [10.27, 3.97, 5.01], "O47": [10.62, 11.44, 3.35], "O48": [2.98, 8.46, 7.41], "O49": [6.85, 8.41, 2.46], "O50": [8.49, 4.7, 10.19], "O51": [8.59, 6.02, 5.35], "O52": [1.84, 8.19, 9.87], "O53": [10.85, 8.11, 7.69], "O54": [10.34, 6.46, 9.56], "O55": [6.0, 0.86, 5.24], "O56": [10.48, 1.89, 7.87], "O57": [2.49, 5.82, 1.98], "O58": [6.36, 3.37, 11.1], "O59": [7.77, 2.43, 1.17], "O60": [2.82, 2.29, 1.79], "O61": [9.56, 1.97, 2.91], "O62": [0.11, 10.85, 7.28], "O63": [9.08, 9.69, 2.03], "O64": [10.58, 11.65, 9.97], "O65": [0.95, 3.55, 8.92], "O66": [7.04, 0.82, 11.59], "O67": [11.23, 5.51, 2.11], "O68": [4.67, 2.54, 3.69], "O69": [4.29, 10.86, 11.42], "O70": [7.08, 10.49, 5.05], "O71": [1.66, 2.88, 11.32], "O72": [7.17, 8.11, 6.27], "Si73": [8.43, 8.43, 2.76], "Si74": [10.99, 1.27, 2.9], "Si75": [2.52, 7.44, 8.6], "Si76": [9.83, 5.47, 10.72], "Si77": [10.29, 10.69, 11.25], "Si78": [1.83, 1.63, 0.7], "Si79": [5.08, 9.95, 10.34], "Si80": [6.75, 4.14, 7.05], "Si81": [5.96, 2.37, 4.67], "Si82": [9.43, 4.84, 6.08], "Si83": [3.73, 9.78, 3.46], "Si84": [5.6, 11.08, 5.29], "Si85": [8.33, 2.94, 2.59], "Si86": [7.11, 6.62, 5.65], "Si87": [11.09, 6.58, 8.14], "Si88": [2.96, 10.51, 0.49], "Si89": [1.41, 11.43, 8.04], "Si90": [4.35, 2.66, 2.11], "Si91": [10.75, 9.39, 6.72], "Si92": [0.4, 3.38, 10.44], "Si93": [3.75, 9.9, 7.46], "Si94": [4.8, 6.82, 10.46], "Si95": [0.4, 3.55, 4.8], "Si96": [1.25, 9.54, 10.5], "Si97": [0.92, 8.83, 3.95], "Si98": [9.98, 1.26, 9.28], "Si99": [6.57, 1.88, 0.26], "Si100": [9.66, 5.68, 1.75], "Si101": [1.19, 5.85, 2.94], "Si102": [0.66, 2.57, 7.66], "Si103": [8.03, 9.31, 5.59], "Si104": [5.67, 7.51, 3.1], "Si105": [7.53, 11.69, 10.82], "Si106": [10.56, 10.31, 2.19], "Si107": [3.94, 5.63, 1.33], "Si108": [6.88, 4.48, 10.05], "Au109": [3.95, 1.24, 9.47]}}, "gap_in_hse06_ev": 7.56, "gap_in_r2scan_ev": 6.42, "levels": [{"charges": "+2/+1", "above_valence_edge_in_hse06_ev": 0.21, "below_conduction_edge_in_hse06_ev": 7.35, "above_valence_edge_in_r2scan_ev": -0.49}, {"charges": "+1/0", "above_valence_edge_in_hse06_ev": 3.34, "below_conduction_edge_in_hse06_ev": 4.22, "above_valence_edge_in_r2scan_ev": 2.53}, {"charges": "0/−1", "above_valence_edge_in_hse06_ev": 5.33, "below_conduction_edge_in_hse06_ev": 2.23, "above_valence_edge_in_r2scan_ev": 4.13}], "vertical_levels": [{"from_charge": "+2", "to_charge": "+1", "above_valence_edge_in_hse06_ev": 2.02, "below_conduction_edge_in_hse06_ev": 5.54}, {"from_charge": "+1", "to_charge": "+2", "above_valence_edge_in_hse06_ev": -0.89, "below_conduction_edge_in_hse06_ev": 8.46, "notes_on_hse06": ["Here it lies within the valence band."]}, {"from_charge": "+1", "to_charge": "0", "above_valence_edge_in_hse06_ev": 6.08, "below_conduction_edge_in_hse06_ev": 1.48}, {"from_charge": "0", "to_charge": "+1", "above_valence_edge_in_hse06_ev": 2.1, "below_conduction_edge_in_hse06_ev": 5.46}, {"from_charge": "0", "to_charge": "−1", "above_valence_edge_in_hse06_ev": 6.43, "below_conduction_edge_in_hse06_ev": 1.13}, {"from_charge": "−1", "to_charge": "0", "above_valence_edge_in_hse06_ev": 3.19, "below_conduction_edge_in_hse06_ev": 4.38}], "u_by_charge_in_hse06_ev": {"+1": 3.13, "0": 1.99}, "states_in_hse06": [{"charge": "+2", "unpaired_electrons": 1, "carriers": "on or beside the defect", "lowest_of_the_charges_tried_at_fermi_levels": "below 0.21 eV", "formation_energy_in_r2scan_ev": 1.03, "correction_included_in_hse06_ev": 2.22, "bonds_of_the_added_Au": "O at 2.10, O at 2.15, O at 2.20, O at 2.28 Å", "atoms_with_most_spin": [{"atom": "Au109", "spin": 0.57}, {"atom": "O10", "spin": 0.12, "from_the_added_atom_angstrom": 2.2, "bonds": "Si at 1.67, Si at 1.69, Au at 2.20 Å"}, {"atom": "O71", "spin": 0.1, "from_the_added_atom_angstrom": 2.3, "bonds": "Si at 1.67, Si at 1.68, Au at 2.28 Å"}], "unpaired_electrons_tried_in_either_method": [1], "starts": {"HSE06": 1, "r²SCAN": 17}, "largest_force_ev_per_angstrom": 0.035, "relaxed_positions_of_atoms_that_moved_over_0.15_angstrom": {"O6": [4.6, 8.5, 3.62], "O23": [4.24, 10.14, 9.03], "O36": [2.55, 0.65, 12.01], "O44": [3.34, 10.25, 2.03], "Au109": [2.12, 1.0, 9.98]}}, {"charge": "+1", "unpaired_electrons": 0, "carriers": "on or beside the defect", "lowest_of_the_charges_tried_at_fermi_levels": "above 0.21 eV and below 3.34 eV", "formation_energy_in_r2scan_ev": 0.54, "correction_included_in_hse06_ev": 0.68, "bonds_of_the_added_Au": "O at 2.13, O at 2.17 Å", "unpaired_electrons_tried_in_either_method": [0, 2], "starts": {"HSE06": 1, "r²SCAN": 14}, "largest_force_ev_per_angstrom": 0.04, "relaxed_positions_of_atoms_that_moved_over_0.15_angstrom": {"O1": [1.98, 10.1, 11.77], "O2": [2.3, 9.48, 4.25], "O6": [4.56, 8.64, 3.31], "O7": [4.45, 11.06, 4.2], "O10": [1.42, 10.58, 9.23], "O12": [5.06, 10.2, 6.61], "O13": [10.4, 5.77, 7.0], "O15": [6.1, 6.78, 4.34], "O21": [9.15, 9.93, 6.45], "O23": [4.2, 10.27, 9.08], "O32": [1.23, 6.63, 8.08], "O36": [2.72, 0.87, 11.85], "O38": [0.5, 1.53, 1.48], "O40": [8.38, 4.0, 6.89], "O41": [9.33, 7.06, 2.38], "O43": [11.11, 4.73, 10.89], "O44": [3.15, 10.51, 2.02], "O48": [3.05, 8.52, 7.55], "O49": [6.95, 8.25, 2.3], "O51": [8.44, 5.98, 5.24], "O53": [10.85, 8.34, 7.73], "O54": [10.18, 6.62, 9.47], "O61": [9.65, 2.04, 2.79], "O62": [0.07, 11.04, 6.99], "O67": [11.27, 5.38, 2.01], "O69": [4.45, 10.77, 11.64], "O70": [6.98, 10.41, 4.97], "O71": [1.59, 3.17, 11.48], "Si76": [9.75, 5.59, 10.64], "Si83": [3.62, 9.92, 3.45], "Si87": [11.0, 6.78, 8.09], "Si88": [2.99, 10.68, 0.46], "Si89": [1.37, 11.39, 7.85], "Si91": [10.7, 9.49, 6.61], "Au109": [2.62, 1.23, 9.75]}}, {"charge": "0", "unpaired_electrons": 1, "carriers": "on or beside the defect", "lowest_of_the_charges_tried_at_fermi_levels": "above 3.34 eV and below 5.33 eV", "formation_energy_in_r2scan_ev": 3.07, "bonds_of_the_added_Au": "none", "atoms_with_most_spin": [{"atom": "Au109", "spin": 0.78}], "unpaired_electrons_tried_in_either_method": [1], "starts": {"HSE06": 1, "r²SCAN": 24}, "largest_force_ev_per_angstrom": 0.024, "relaxed_positions_of_atoms_that_moved_over_0.15_angstrom": {"Au109": [4.32, 1.79, 9.04]}}, {"charge": "−1", "unpaired_electrons": 0, "carriers": "on or beside the defect", "lowest_of_the_charges_tried_at_fermi_levels": "above 5.33 eV", "formation_energy_in_r2scan_ev": 7.2, "correction_included_in_hse06_ev": 0.13, "bonds_of_the_added_Au": "Si at 2.39 Å", "unpaired_electrons_tried_in_either_method": [0], "starts": {"HSE06": 1, "r²SCAN": 13}, "largest_force_ev_per_angstrom": 0.02, "relaxed_positions_of_atoms_that_moved_over_0.15_angstrom": {"O1": [2.04, 10.13, 11.8], "O6": [4.62, 8.67, 3.61], "O7": [4.47, 11.12, 4.27], "O9": [1.17, 7.21, 3.62], "O10": [1.47, 10.66, 9.27], "O12": [5.09, 10.19, 6.66], "O15": [6.16, 6.71, 4.36], "O16": [8.62, 8.54, 4.32], "O17": [3.77, 6.56, 9.16], "O23": [4.23, 10.05, 9.13], "O27": [4.92, 6.64, 2.03], "O30": [-0.01, 9.02, 5.13], "O31": [6.08, 5.7, 10.23], "O33": [1.57, 1.23, 7.63], "O36": [2.19, 0.59, 12.51], "O38": [0.31, 1.94, 1.56], "O43": [11.14, 4.64, 10.93], "O44": [3.53, 10.49, 1.94], "O45": [5.46, 8.19, 10.46], "O49": [6.9, 8.25, 2.33], "O54": [10.22, 6.56, 9.53], "O57": [2.47, 5.66, 1.91], "O58": [6.45, 3.21, 11.09], "O61": [9.48, 1.94, 3.07], "O62": [0.16, 10.9, 7.0], "O66": [7.12, 0.69, 11.71], "O69": [4.52, 10.24, 11.79], "O71": [1.6, 3.01, 11.45], "Si78": [1.74, 1.72, 0.81], "Si79": [5.16, 9.8, 10.42], "Si83": [3.7, 9.98, 3.41], "Si88": [3.11, 10.84, 0.37], "Si89": [1.41, 11.42, 7.88], "Au109": [4.03, 1.11, 10.38]}}], "notes_on_the_results": {"warnings": ["HSE06 often shares a hole between two O in silica, as at five of our six sites of Al there, where spin resonance finds it on one."]}}